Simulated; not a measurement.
{"formula": "Ni3Ga7", "space_group": "Im-3m", "property": "relaxed structure and formation energy", "method": {"name": "r²SCAN", "program": "dft", "known_error": "On alloys and other crystals with few anions or none in our tests, it missed measured formation enthalpies by 0.05 eV per atom and volumes by 1.5% on average. Its competing phases and elements may have used one too. Put on one zero, their energies agreed within 0.13 meV per atom in nine of ten, but about one magnetic run in fifty ended in another state."}, "notes": ["A learned potential took the relaxation's first steps, and DFT finished it. No distortion of lower symmetry was looked for, except any that an order of spins or orbitals brings, so the crystal may be unstable against one.", "The hull is built from a list of measured and predicted phases of these elements, in the same method. Most of those were relaxed by a learned potential and then loosely by DFT, which in a few left the potential's cell as it was.", "In our tests the cohesive energies of 22 transition metals missed by 0.4 eV per atom on average, and a compound carries its elements' errors in proportion.", "The states at the Fermi level are averaged over about 0.1 eV.", "A label such as Ga1 counts that element's sites, in the structure's order.", "The formation energy is relative to ferromagnetic fcc Ni and α-Ga.", "A real form can lie above another if it is made at high pressure or temperature. DFT can also misrank two forms, as r²SCAN puts rutile above anatase, and hcp Co above bcc."], "values": {"formation_energy_eV_per_atom": -0.307, "energy_above_hull_meV_per_atom": 30, "cohesive_energy_eV_per_atom": 3.69, "band_gap_eV": 0.0, "states_at_fermi_level_per_eV_per_atom": 0.21, "unenhanced_sommerfeld_coefficient_mJ_per_K2_per_mol_of_atoms": 0.49, "density_g_per_cm3": 7.54, "volume_Å3_per_atom": 14.63, "magnetic_order": "none", "dimensions_of_bonding": 3, "is_polar": false, "nearest_neighbours_Å": {"Ni–Ga": 2.44}, "neighbours": {"Ni": "8 Ga (4 at 2.44 and 4 at 2.48 Å) and 1 Ni at 2.50 Å", "Ga1": "4 Ni at 2.44 Å and 4 Ga at 2.96 Å", "Ga2": "3 Ni at 2.48 Å and 4 Ga (1 at 2.58 and 3 at 2.69 Å)"}, "lowest_mixture_of_other_formulas": [{"formula": "Ni2Ga3", "space_group": "P-3m1", "share_of_atoms": 0.75, "formation_energy_eV_per_atom": -0.426, "structure_is_from": "the Materials Project"}, {"formula": "Ga", "share_of_atoms": 0.25}], "energy_above_that_mixture_meV_per_atom": 12}, "structure": {"cell": {"a": 8.364}, "sites": [["Ni", "12e", 0.3505, 0, 0], ["Ga", "12d", 0.25, 0, 0.5], ["Ga", "16f", 0.1609, 0.1609, 0.1609]], "relaxed_in": "r²SCAN", "before_relaxation": {"source": "a calculated one from the Materials Project", "space_group": "Im-3m", "cell": {"a": 8.363}, "sites": [["Ni", "12e", 0.3502, 0, 0], ["Ga", "12d", 0.25, 0, 0.5], ["Ga", "16f", 0.161, 0.161, 0.161]]}}, "notes_on_the_results": {"notes": ["The crystal lies 30 meV per atom above another structure of this formula, one from our own calculations in space group R-3m. That structure has a formation energy of −0.337 eV per atom and 15.1 Å³ per atom, and is listed with 10 atoms in its primitive cell. On its own mesh of k-points, that structure's gap is zero in r²SCAN.", "The relaxed crystal is itself among the listed phases, one from the Materials Project, and the Materials Project or the COD lists a sample in its space group.", "No lower state came from starting with parallel spins."]}, "run_times": {"relaxation_and_ground_state": ["r²SCAN single point, 5 runs (20 atoms): from 9 s (5×5×5 k-mesh, light settings) to 23 s (7×7×7 k-mesh) on 4 vCPUs (AMD EPYC), summing to 90 s.", "r²SCAN relaxation (20 atoms, 5×5×5 k-mesh, 5 steps): 10 s on 16 vCPUs (Intel Xeon).", "r²SCAN single point with band energies (20 atoms, 6×6×6 k-mesh, bands at 47 k-points): 14 s on 16 vCPUs (AMD EPYC).", "Together these used 12 vCPU-minutes."]}}